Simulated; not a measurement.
{"formula": "KPt2Se3", "space_group": "R-3m", "property": "Bader charges", "method": {"name": "r²SCAN+rVV10, with Bader's analysis of the density", "program": "our DFT code", "known_error": "In our tests on over 100 crystals, our DFT code's and VASP's mean charges of an element differed by 0.01 e in the median, and by about 0.3 e at most, in perchlorates, where our DFT code's match a calculation with all the electrons."}, "notes": ["Sites are numbered by element in the order of the structure's list, and are given only where an element's atoms differ by 0.05 e or more.", "A Bader charge is not an oxidation state: in a salt it's usually smaller, and in an alloy it also counts how the atoms share the space.", "Our own script averages the atoms' charges, and gives any maximum of the density on a bond between two like atoms of a non-metal or metalloid to those atoms.", "The values leave out spin–orbit coupling.", "The remaining notes are on the crystal's structure and ground state.", "With spin–orbit coupling a gap in r²SCAN+rVV10 is usually too narrow, so it needn't be nearer the real one than the gap without."], "caution": "The crystal's structure or ground state is in some doubt; see the notes after the results.", "structure": {"cell": {"a": 7.38, "c": 18.988}, "sites": [["K", "6c", 0, 0, 0.2008], ["Pt", "3a", 0, 0, 0], ["Pt", "9e", 0.5, 0, 0], ["Se", "18h", 0.1626, 0.8374, 0.6003]], "relaxed_in": "r²SCAN+rVV10", "starting_structure": "a calculated one from the Materials Project"}, "values": {"mean_charges_e": {"K": 0.82, "Pt": -0.01, "Se": -0.27}, "charges_of_unlike_sites_e": {"Pt1": 0.14, "Pt2": -0.06}, "mean_basin_volumes_Å3": {"K": 21.6, "Pt": 21.5, "Se": 28.2}}, "ground_state": {"method": "r²SCAN+rVV10", "program": "our DFT code", "energy_above_hull_meV_per_atom": 0, "magnetic_order": "none"}, "notes_on_the_results": {"notes": ["The remaining notes are on the crystal's structure and ground state.", "At its size, the gap in r²SCAN+rVV10 is typically 20 to 40% too narrow, by our tests, and can be under half the real one."]}, "run_times": {"this_property": ["Our DFT code, r²SCAN+rVV10 single point with Bader charges (12 atoms, 5×5×5 k-mesh): 27 s on 4 vCPUs (AMD EPYC)."]}}